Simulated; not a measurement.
{"formula": "FeSi", "space_group": "Pm-3m", "property": "phonon spectrum", "method": {"name": "harmonic phonons by finite displacements in r²SCAN", "program": "Our DFT code for the forces and phonopy 4.13 for the interpolation, with our own scripts for the force constants and sums", "known_error": "In our tests on crystals that r²SCAN makes metals without moments, the entropy at 298 K was typically 2% from the measured one and at worst 13% too low (13 crystals), the highest optical frequency at Γ, without any longitudinal shift, typically 4% and at worst 14% (14), and the zone's boundary wasn't tested."}, "notes": ["The force constants are from frozen waves at 10 distinct wavevectors, on a superlattice that is at least 10 Å across.", "The electrons are smeared by 0.15 eV, which weakens any anomaly that comes from the Fermi surface.", "The sums over the modes are given whether or not the crystal survives to each temperature, and leave out anharmonicity, thermal expansion and the electrons' part.", "The k-points can move a metal's low modes far: in our tests a denser mesh raised one by half in one metal, and made a large imaginary one real in another.", "An instability that the Fermi surface causes between the calculated wavevectors could be missed, as could a weak one to a uniform strain.", "The Debye temperature is that of a Debye spectrum with the same mean frequency, and can lie far from the usual one, which rests on the sound waves.", "The dispersion's lines are in the reciprocal axes of the conventional cell, and run from Γ up to the wave that doubles the primitive cell. A point with * is interpolated, which is least sure for the lowest branches, and can make a real mode imaginary.", "The remaining notes are on the crystal's structure and ground state.", "r²SCAN puts the magnetic metals Cr, Fe and Co too low in energy beside many of their compounds, so one that has been made can seem unstable, most of all where that element is among its competing phases."], "caution": "Some of these results are doubtful; see the notes after them.", "structure": {"cell": {"a": 2.727}, "sites": [["Fe", "1a", 0, 0, 0], ["Si", "1b", 0.5, 0.5, 0.5]], "relaxed_in": "r²SCAN", "starting_structure": "a calculated one from the Materials Cloud three-dimensional crystals database, as copied in the data set Massive Atomic Diversity"}, "values": {"has_imaginary_modes": false, "highest_frequency_cm-1": 514, "optical_frequencies_at_gamma_cm-1": [335, 335, 335], "frequencies_at_zone_boundary_cm-1": {"X": [197, 197, 320, 320, 364, 509], "M": [232, 272, 272, 293, 420, 420], "R": [324, 324, 324, 363, 363, 363]}, "dispersion_cm-1": {"(ζ, 0, 0)": {"ζ = 0": [0, 0, 0, 335, 335, 335], "ζ = 1/8*": [67, 67, 133, 335, 335, 393], "ζ = 1/4": [128, 128, 242, 334, 334, 481], "ζ = 3/8*": [176, 176, 324, 326, 326, 515], "ζ = 1/2": [197, 197, 320, 320, 364, 509]}, "(ζ, ζ, 0)": {"ζ = 0": [0, 0, 0, 335, 335, 335], "ζ = 1/8*": [93, 119, 166, 334, 362, 404], "ζ = 1/4": [172, 201, 297, 321, 384, 436], "ζ = 3/8*": [220, 252, 300, 327, 404, 406], "ζ = 1/2": [232, 272, 272, 293, 420, 420]}, "(ζ, ζ, ζ)": {"ζ = 0": [0, 0, 0, 335, 335, 335], "ζ = 1/8*": [134, 134, 192, 358, 358, 408], "ζ = 1/4": [229, 229, 322, 365, 365, 388], "ζ = 3/8*": [294, 294, 302, 367, 367, 383], "ζ = 1/2": [324, 324, 324, 363, 363, 363]}}, "density_of_states": {"bin_width_cm-1": 40, "percent_of_modes": [0, 0, 1, 2, 6, 11, 12, 20, 17, 16, 10, 3, 1]}, "mean_frequency_cm-1": 313, "mean_frequency_by_element_cm-1": {"Fe": 278, "Si": 348}, "debye_temperature_of_the_mean_frequency_K": 600, "widest_gap_cm-1": 0, "zero_point_energy_meV_per_atom": 58.2, "vibrational_free_energy_meV_per_atom": {"50 K": 58, "100 K": 58, "200 K": 51, "298 K": 36, "600 K": -47, "1000 K": -215}, "vibrational_entropy_J_per_K_mol_atoms": {"50 K": 0.3, "100 K": 2.5, "200 K": 10.6, "298 K": 18.1, "600 K": 33.8, "1000 K": 46.1}, "isochoric_heat_capacity_J_per_K_mol_atoms": {"50 K": 1.0, "100 K": 6.7, "200 K": 16.6, "298 K": 20.5, "600 K": 23.7, "1000 K": 24.5}, "isochoric_specific_heat_at_298_K_J_per_g_K": 0.49, "mean_on_site_force_constant_N_per_m": {"Fe": 273, "Si": 209}, "rms_displacement_along_one_axis_at_298_K_Å": {"Fe": 0.051, "Si": 0.057}, "rms_displacement_along_one_axis_at_0_K_Å": {"Fe": 0.035, "Si": 0.043}}, "measured": ["Measured on FeSi (P213): Debye temperature 690 K (from elastic constants, ultrasonic elastic constants).", "Measured on FeSi (phase not stated): Debye temperature 680 K (from elastic constants, calculated from measured elastic constants).", "Measured on FeSi (P213): heat capacity 47.8 J/(mol K) (298.16 K).", "Measured on FeSi (P213): heat capacity 11.6 cal/(mol K) (293 K).", "Measured on FeSi (P213): heat capacity 11.4 cal/(mol K) (298 K).", "Measured on FeSi (cubic B20, P213): highest zone-centre phonon 454 cm⁻¹ (single crystal, 4 K, far-infrared reflectivity).", "Measured on FeSi (cubic, P213): highest zone-centre phonon 466 cm⁻¹ (single crystal, 20 K, infrared reflectivity with Kramers-Kronig analysis).", "Measured on FeSi (cubic B20, P213): highest zone-centre phonon 436 cm⁻¹ (Raman scattering).", "Measured on FeSi (P213): standard entropy 44.7 J/(mol K) (298 K).", "Measured on FeSi (P213): standard entropy 11 cal/(mol K) (298 K)."], "ground_state": {"method": "r²SCAN", "program": "our DFT code", "energy_above_hull_meV_per_atom": 7, "magnetic_order": "none"}, "repeats": [{"of": "harmonic phonons", "report": ["VASP repeated the harmonic phonons with r²SCAN, on our DFT code's structure, at all its wavevectors.", "Stability of the harmonic phonons in r²SCAN: no mode is imaginary at the wavevectors that were calculated, and the interpolation finds none between them, though it can miss a weak instability to a uniform strain.", "At Γ the optical modes are at 337 (×3) cm⁻¹. The whole spectrum's top is 515 cm⁻¹.", "On the zone's boundary, where a wave doubles the cell, the lowest mode at each point is 198 cm⁻¹ at X, 232 cm⁻¹ at M and 325 cm⁻¹ at R. The softest has 100% of its kinetic energy on Fe, and moves the atoms mostly across the wavevector. Fe moves furthest.", "The spectrum has no gap wider than 6 cm⁻¹.", "The mean frequency is 314 cm⁻¹. By element it is 279 for Fe and 349 for Si. At 298 K the root-mean-square displacement along one axis is 0.051 Å for Fe and 0.057 Å for Si.", "The zero-point energy is 58.3 meV per atom, and the vibrational free energy, with it, is 36 meV per atom at 298 K, −47 at 600 K and −214 at 1000 K. At 298 K the entropy is 18.0 and the heat capacity at constant volume 20.5 J/(K·mol of atoms), which is 82% of 3R. These leave out anharmonicity, thermal expansion and the electrons' part.", "For this check both codes moved the atoms by about 0.025 Å, and not the first run's 0.003, so our test by energy that the electrons kept their state is looser. VASP's energy at rest isn't tested, since the codes' energies can't be compared.", "VASP repeated the forces on our DFT code's structure."], "run_times": {"this_calculation": ["Our DFT code, r²SCAN single point, 11 runs: from 15 s (4 atoms, 8,000 k-points) to 71 s (8 atoms, 4,000 k-points) on 16 vCPUs (AMD EPYC), summing to 8.1 min.", "phonopy, phonon spectrum and thermal properties from given force constants (2 atoms): 2 s on 4 vCPUs (Intel Xeon)."]}}], "notes_on_the_results": {"notes": ["The zone's boundary is listed only where a wave doubles the cell. The softest mode there has 100% of its kinetic energy on Fe, and moves the atoms mostly across the wavevector. Fe moves furthest.", "The spectrum has no gap wider than 6 cm⁻¹.", "It's calculated as a metal, without LO–TO splitting, so if the real crystal has a gap, the top of each band of modes may be too low.", "The remaining notes are on the crystal's structure and ground state.", "The crystal lies 7 meV per atom above another structure of this formula, one from the Materials Project in space group P2_13."]}, "run_times": {"this_property": ["Our DFT code, r²SCAN single point (2 atoms, 16,000 k-points): 8 s on 4 vCPUs (AMD EPYC).", "Our DFT code, r²SCAN single point, 11 runs: from 13 s (4 atoms, 8,000 k-points) to 80 s (8 atoms, 4,000 k-points) on 16 vCPUs (AMD EPYC), summing to 8.1 min.", "phonopy, phonon spectrum and thermal properties from given force constants (2 atoms): 2 s on 4 vCPUs (AMD EPYC).", "phonopy, phonon density of states from given force constants (2 atoms): 2 s on 4 vCPUs (AMD EPYC).", "phonopy, phonon dispersion from given force constants (2 atoms): 2 s on 4 vCPUs (AMD EPYC).", "Together these used 2.2 vCPU-hours."]}}